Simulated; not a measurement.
{"formula": "La5Nb2O12", "space_group": "C2/m", "property": "vacancy", "of": {"defect": "La vacancy", "site": ["La", "4i", 0.3085, 0, 0.6691], "charge": 0}, "method": {"name": "r²SCAN supercell, relaxed in a fixed cell", "program": "dft", "known_error": "In 25 pure metals the vacancy's energy was 0.3 eV from the measured one on average and up to 1.1 eV off, and five vacancies other than O's in compounds with a gap were 0.2 to 1.1 eV too low; no alloy or metallic compound was checked, and of magnetic compounds only two oxides, whose O vacancies were 0.3 and 0.9 eV too high."}, "notes": ["It is in an antiferromagnetic supercell of 76 atoms that repeats every 10.0 Å.", "In the compound the chemical potential of La is at most its element's, and wherever it is lower, the vacancy costs less by as much.", "Only the neutral defect was calculated, though in a crystal with a gap a charged one may cost less.", "An element's sites are numbered in the order in which the structure lists them.", "The remaining notes are on the crystal's structure and ground state.", "r²SCAN can choose the wrong magnetic order, or give one to a crystal that really has none."], "caution": "Some of these results are doubtful; see the notes after them.", "structure": {"cell": {"a": 12.962, "b": 6.118, "c": 7.857, "beta": 107.49}, "sites": [["La", "2a", 0, 0, 0], ["La", "4i", 0.3078, 0, 0.1408], ["La", "4i", 0.3085, 0, 0.6691], ["Nb", "4h", 0, 0.2334, 0.5], ["O", "4i", 0.0016, 0, 0.6853], ["O", "4i", 0.4989, 0, 0.6723], ["O", "8j", 0.1561, 0.2496, 0.0789], ["O", "8j", 0.1577, 0.261, 0.5776]], "relaxed_in": "r²SCAN", "starting_structure": "a calculated one from the Alexandria database"}, "values": {"formation_energy_with_its_atom_put_in_its_element_eV": 6.6, "the_same_with_no_atom_moved_eV": 10.84, "element_as": "double hcp La (space group P6_3/mmc)", "change_of_net_moment_muB": 1.0}, "ground_state": {"method": "r²SCAN", "program": "dft", "energy_above_hull_meV_per_atom": 13, "magnetic_order": "antiferromagnetic"}, "notes_on_the_results": {"notes": ["Another defect let the crystal relax to a form that is 5 meV per atom lower, so the crystal is unstable at 0 K.", "Of the sites that DFT relaxed, the cheapest is La3.", "Relaxing moves the nearest atoms: 7 O by between 0.02 Å inwards and 0.48 Å outwards. The distances that shorten by 0.4 Å or more, to under 3.6 Å, are 2 O–O from 3.95 to 3.53 Å.", "The crystal's gap in r²SCAN is 1.00 eV, and the vacancy leaves 3.0 empty states in it, about 0.6 eV above the valence band.", "The vacancy is set against the supercell relaxed without it, which lies 0.18 eV under the undistorted crystal. A learned potential (PET-OMat) finds the crystal itself ready to distort, as DFT does, so DFT started from the undistorted crystal. There was no general search for other minima, and one may be lower. 12 further starting structures for DFT had a new bond between two of the vacancy's anions. Those gave no clearly lower form. Also relaxed: La2 from the undistorted crystal, 0.21 eV higher (its largest move is O's 0.37 Å); La1 from a starting structure with bonded anions, 0.35 eV higher (its largest move is O's 0.41 Å); La1 from the undistorted crystal, 0.45 eV higher (its largest move is O's 0.40 Å); La2 from a starting structure with bonded anions, 5.18 eV higher; La3 from a starting structure with bonded anions, 5.53 eV higher; La2 from a starting structure with bonded anions, 5.59 eV higher; La1 from a starting structure with bonded anions, 5.63 eV higher; La3 from a starting structure with bonded anions, 5.80 eV higher; La2 from a starting structure with bonded anions, 6.01 eV higher.", "The remaining notes are on the crystal's structure and ground state.", "Where a spin is spread over several atoms, as here, the gap in r²SCAN was typically about half of HSE06's in our tests."]}, "run_times": {"this_property": ["The learned potential PET-OMat, relaxations of a supercell with a vacancy (75 atoms, 3 defect positions): 52 s on 16 vCPUs (Intel Xeon).", "r²SCAN relaxation in a fixed cell, 16 runs (8 k-points, spin-polarised): from 1.9 min (75 atoms, 11 steps) to 7.0 min (75 atoms, 22 steps) on 16 vCPUs (AMD EPYC), summing to 70 min.", "r²SCAN single point, 5 runs (spin-polarised): from 18 s (38 atoms, 16 k-points) to 2.4 min (76 atoms, 18 k-points) on 16 vCPUs (AMD EPYC), summing to 6.5 min.", "Together these used 21 vCPU-hours.", "Its runs, timed or not, include those on the perfect crystal, but not any shared ones behind its element's energy."]}}